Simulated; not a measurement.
{"formula": "Cu2NiTaO6", "space_group": "P1", "property": "magnetic ground state among collinear orders", "method": {"name": "r²SCAN+U (U = 2.4 eV on Ni)", "program": "dft", "known_error": "On oxides and halides with a U in our tests, it told rightly whether a magnet has a net moment or is an antiferromagnet in 158 of 184, missed measured ordered moments by 0.3 μB on average, and gave an order to 10 of 11 that really have none. Its competing phases and elements may have used any of our builds. Put on one zero, their energies agreed within 0.13 meV per atom in nine of ten, but about one magnetic run in fifty ended in another state."}, "notes": ["The moments are spins alone, and a site's is that within a sphere whose radius is about 0.4 of its atom's shortest bond.", "A label such as Cu1 counts that element's sites, in the structure's order.", "The values with spin–orbit coupling rest on a further run, with no atom moved and the spins started along c. All the others leave it out.", "r²SCAN binds monovalent Cu in oxides too weakly against divalent Cu and the metal, by about 0.1 eV for each Cu atom in our test against measurement. So it makes Cu₂O unstable against CuO and Cu, though the real one is stable."], "caution": "Some of these results are doubtful; see the notes after them.", "values": {"magnetic_order": "antiferromagnetic", "kind_of_order_is_decided_in_this_method": true, "net_moment_μB_per_formula_unit": 0.0, "site_moments_μB": {"Cu1": [0.65, -0.65], "Cu2": [0.86, -0.86], "Ni": [1.69, -1.69], "O5": [0.09, -0.09], "O1": [0.21, -0.21], "O6": [0.03, -0.03], "O3": [0.05, -0.05], "O2": [0.03, -0.03]}, "with_spin_orbit": {"sizes_of_spin_moments_μB": {"Cu": {"from": 0.65, "to": 0.86}, "Ni": 1.69, "O": {"from": 0.01, "to": 0.21}}}, "without_it_on_the_same_k_points": {"sizes_of_spin_moments_μB": {"Cu": {"from": 0.65, "to": 0.86}, "Ni": 1.69, "O": {"from": 0.01, "to": 0.21}}}, "list_of_orders": [{"order": "the ground state's order (spins opposed in all of the Cu1–Ni pairs at 2.86 Å, 1/3 of the Cu2–Ni pairs at 2.96 Å, all of the Cu1–Cu2 pairs at 3.62 Å, all at 3.78 Å and all at 3.82 Å)", "energy_meV_per_magnetic_atom": -8.2}, {"order": "spins opposed in none of the Cu1–Ni pairs at 2.86 Å, 2/3 of the Cu2–Ni pairs at 2.96 Å, half of the Cu1–Cu2 pairs at 3.62 Å, all at 3.78 Å and none at 3.82 Å", "energy_meV_per_magnetic_atom": -7.2}, {"order": "spins opposed in all of the Cu1–Ni pairs at 2.86 Å, none of the Cu2–Ni pairs at 2.96 Å, none of the Cu1–Cu2 pairs at 3.62 Å, all at 3.78 Å and all at 3.82 Å", "energy_meV_per_magnetic_atom": -6.0}, {"order": "parallel spins", "energy_meV_per_magnetic_atom": 0}, {"order": "Cu opposed to Ni (spins opposed in all of the Cu1–Ni pairs at 2.86 Å, all of the Cu2–Ni pairs at 2.96 Å, none of the Cu1–Cu2 pairs at 3.62 Å, none at 3.78 Å and none at 3.82 Å)", "energy_meV_per_magnetic_atom": 2.2}]}, "structure": {"cell": {"a": 4.99, "b": 5.139, "c": 5.41, "alpha": 63.45, "beta": 89.83, "gamma": 60.31}, "sites": [["Cu", "1a", 0, 0, 0], ["Cu", "1a", 0.4953, 0.0183, 0.4744], ["Ni", "1a", 0.7913, 0.4167, 0.3872], ["Ta", "1a", 0.2837, 0.4322, 0.8741], ["O", "1a", 0.1087, 0.4925, 0.1939], ["O", "1a", 0.2205, 0.8853, 0.7019], ["O", "1a", 0.3894, 0.9228, 0.1804], ["O", "1a", 0.5935, 0.2056, 0.7021], ["O", "1a", 0.703, 0.2073, 0.1885], ["O", "1a", 0.9028, 0.5461, 0.667]], "relaxed_in": "r²SCAN+U (U = 2.4 eV on Ni)", "starting_structure": "a calculated one from the Alexandria database"}, "ground_state": {"method": "r²SCAN+U", "program": "dft", "energy_above_hull_meV_per_atom": 85}, "notes_on_the_results": {"notes": ["By their coarse meshes of k-points, the list's energies can be several meV off.", "Spins are opposed in all of the Cu1–Ni pairs at 2.85 Å and in 1/3 of the Cu2–Ni pairs at 2.96 Å. The spins form alternating (012) layers, 2.7 Å apart.", "This is the lowest state found from 35 collinear starts. The list's distances and energies, per Cu or Ni atom, are from rougher runs with fewer k-points, on the structure relaxed from parallel spins. With the two compared states relaxed and with the full k-points, this state lies 22 meV per Cu or Ni atom below parallel spins. Started afresh on this state's own structure, with no atom moved, parallel spins lie 33 meV per Cu or Ni atom above it. The list leaves out further states, from −5.2 up. In the list, the states at 0 and +2.2 are metals.", "This order ends lower than in the list, after a relaxation that strains the crystal by up to 1.5% and shifts atoms by up to 0.06 Å.", "The electrons with a U may settle in several states, and this is the lowest that a search found in this cell.", "The crystal has moments on Cu, which has no U, and in our tests on such compounds the gap in r²SCAN+U was typically a third of HSE06's."]}}